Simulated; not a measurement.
{"material": "amorphous SiO₂/largely crystalline HfO₂ with an oxide layer of 75% V and 25% Ta", "family": "dipole layers between amorphous silica and largely crystalline hafnia", "design": {"dopant": "Ta", "codopant": "V", "share": 75}, "added_cations_1e14_per_cm2": {"Ta": 1.81, "V": 5.44}, "method": "Learned potentials made this structure. NEP89 quenched the two films, and PET-MAD relaxed them, and then, with every mass set to 25 u, melted the middle of the stack at 5000 K, held it at 3200 K for 4.5 ps, cooled it to 1400 K in 9 ps and then to 100 K, and relaxed it. r²SCAN at 500 eV (PAW, Γ point, dipole correction) then relaxed it for up to 12 steps, towards 0.12 eV/Å. Atoms tagged 0 stayed where the potentials put them, and those tagged 2 moved as one body. The undoped stacks' and crystalline oxides' values were calculated beforehand in the DFT code, with the same PAW files. A threshold shift is the vacuum step of a blank, which is the same stack with a layer of HfO₂, less this stack's.", "check_against_measurements": "This method missed its check: for six elements, differences between mean shifts were 0.32 V off, where 0.25 was allowed and predicting no change gives 0.44. That supports a large change's direction, and not its size. The other quantities are unchecked. No measured shift was compared for V.", "limits": "There is no silicon channel, gate metal or fixed charge, and the layer was put at the interface by hand. The potentials have no explicit long-range electrostatics. PET-MAD's energies favour large dipoles more than r²SCAN's do, so it probably exaggerates differences between layers. The slab's free faces can set its gap. The melt's height is fixed by an assumed volume for each oxide, which the added thickness mostly repeats.", "note": "This is one small glass. Its step scatters from glass to glass by 0.6 to 1.2 V, depending on the layer, so only the mean of many is a prediction. A state's shares are as the DFT code divides it among the atoms, and another division would give other shares.", "zero_of_the_shifts": "The blank only adds HfO₂ to HfO₂, which should shift nothing, yet its vacuum step lies 0.26 ± 0.05 V from that of the stack with no layer, for an unknown cause. So the zero of these shifts is unsure by about that much, and those from the blank were mostly more negative than the measured ones.", "threshold_shift_of_all_cells_V": {"mean": -0.383, "standard_error": 0.068, "cells": 124, "mean_from_the_stack_with_no_layer": -0.123}, "r2SCAN": {"vacuum_step_hafnia_less_silica_eV": -1.516, "slab_gap_eV": 2.419, "highest_filled_state_shares": {"O": 0.96, "Si": 0.0, "Hf": 0.04, "V": 0.0, "Ta": 0.0}, "lowest_empty_state_shares": {"O": 0.24, "Si": 0.01, "Hf": 0.02, "V": 0.74, "Ta": 0.0}, "threshold_shift_V": -0.043, "largest_force_left_eV_per_angstrom": 0.117, "dopants": {"Ta": {"effective_coordination_number": 6.17, "oxygen_bond_angstrom": 2.03, "share_of_its_oxygens_on_Si": 0.0, "share_of_its_oxygens_on_Hf": 0.77}, "V": {"effective_coordination_number": 3.79, "oxygen_bond_angstrom": 1.716, "share_of_its_oxygens_on_Si": 0.18, "share_of_its_oxygens_on_Hf": 0.36}}, "Si_O_Si_bridges": 46, "oxygens_on_one_Si": 4, "O_O_bonds": 0}, "structure_from_the_learned_potentials": {"cell_angstrom": [10.5, 10.5, 30.0], "elements": "O O Si O O O O Si Si O O Si O O O Si O O Si Si Si O O Si O O O Si O O Si Si O O O O O Si Si O O O Si Si O O Si O O Si O O O O O O O O O Si O Si Si O O O O Si Si O O Si O Hf O Hf O Hf Hf O O Hf Hf O O O O Hf O O O O O O O Hf O Hf O Hf O Hf O O Hf O O Hf O O O Hf O Hf O O O O O Hf O O O Hf O O O O Hf Hf O Hf Hf Hf O O O Hf O O O O O Hf O O O O O V O V O O O O O O V O V O Ta V O O O O O O Ta V", "tags": "0111010001010011100100100000110011000100101011101110101000011010111101111122111211212222112221121111121221112222222211111211121212211212222112221111111111111111111111111111", "positions_angstrom": [[2.293, 9.936, 7.214], [7.753, 0.477, 10.082], [5.595, 7.476, 12.182], [2.917, 5.303, 10.818], [10.026, 10.475, 7.419], [9.868, 7.324, 12.199], [7.614, 9.796, 6.11], [3.198, 8.731, 6.62], [0.568, 2.601, 8.687], [4.44, 1.98, 12.479], [9.346, 1.275, 5.322], [3.83, 1.427, 11.071], [1.461, 1.271, 8.695], [9.196, 4.045, 5.454], [6.327, 3.974, 12.553], [6.829, 6.146, 9.712], [6.648, 6.872, 13.282], [6.15, 9.936, 8.266], [1.002, 10.329, 8.114], [7.609, 4.001, 11.527], [3.392, 6.002, 7.496], [3.493, 7.612, 7.773], [8.918, 4.992, 11.68], [0.441, 7.893, 5.82], [5.853, 1.203, 6.304], [0.282, 7.858, 7.461], [1.754, 5.787, 7.562], [6.083, 5.442, 6.762], [8.267, 6.864, 9.977], [4.972, 0.447, 10.442], [0.398, 6.431, 8.272], [9.341, 2.633, 6.243], [6.928, 4.578, 10.152], [3.671, 2.777, 10.184], [2.081, 8.043, 5.548], [0.166, 2.857, 7.145], [4.703, 9.292, 6.138], [2.978, 4.139, 9.705], [6.062, 10.117, 6.65], [10.09, 9.16, 5.238], [5.155, 3.009, 14.713], [6.029, 2.026, 8.765], [3.081, 5.775, 12.357], [9.2, 10.286, 6.014], [0.959, 9.531, 9.557], [1.44, 3.791, 9.313], [1.086, 10.21, 11.05], [9.614, 5.577, 7.676], [10.174, 0.54, 11.309], [4.918, 3.382, 13.148], [9.702, 2.359, 9.517], [6.267, 6.156, 8.204], [4.093, 7.013, 12.519], [4.55, 5.86, 6.295], [2.41, 0.664, 11.231], [10.116, 6.56, 5.308], [7.469, 5.895, 5.988], [5.995, 3.833, 6.765], [8.076, 2.392, 7.223], [6.247, 0.565, 9.448], [6.659, 4.508, 17.46], [9.087, 5.544, 6.099], [8.976, 1.427, 10.629], [3.85, 4.76, 8.466], [1.286, 9.025, 12.129], [1.683, 6.386, 12.887], [5.844, 7.011, 10.664], [0.76, 7.735, 12.962], [6.465, 2.39, 7.248], [8.2, 2.495, 11.58], [0.249, 6.376, 9.885], [9.47, 6.367, 10.958], [6.394, 4.666, 21.113], [9.825, 3.364, 19.439], [4.587, 0.561, 22.752], [8.079, 1.823, 24.331], [6.234, 2.16, 17.009], [9.828, 8.585, 19.448], [1.102, 6.029, 20.636], [6.325, 2.974, 24.76], [8.365, 7.184, 18.862], [6.376, 3.452, 19.44], [9.826, 4.409, 23.229], [0.857, 9.85, 19.229], [4.587, 5.811, 22.747], [9.832, 0.533, 24.705], [1.076, 0.567, 22.748], [4.581, 7.071, 24.328], [2.777, 1.984, 20.91], [9.815, 7.189, 20.978], [9.835, 8.224, 24.758], [8.083, 8.539, 22.945], [4.584, 8.538, 22.94], [2.892, 9.891, 21.047], [9.914, 4.605, 21.08], [4.58, 1.823, 24.331], [8.171, 4.688, 19.293], [4.592, 6.299, 20.64], [2.794, 7.235, 20.777], [6.479, 8.416, 18.745], [3.74, 1.084, 16.302], [1.077, 1.824, 24.33], [9.687, 9.898, 21.118], [1.076, 3.291, 22.938], [1.079, 7.074, 24.325], [0.984, 7.346, 19.113], [5.274, 8.171, 15.051], [8.222, 5.782, 17.372], [6.336, 0.533, 24.703], [4.579, 3.285, 22.936], [2.829, 5.781, 24.69], [9.832, 9.661, 23.232], [8.075, 5.817, 22.748], [2.828, 4.404, 23.226], [8.077, 3.29, 22.94], [1.071, 5.814, 22.745], [4.535, 7.941, 19.126], [2.824, 4.771, 21.156], [4.614, 4.837, 19.285], [3.052, 3.512, 19.567], [6.243, 9.987, 20.947], [2.83, 8.221, 24.756], [2.256, 8.352, 17.075], [4.527, 0.75, 20.619], [8.168, 6.336, 15.398], [6.33, 5.782, 24.704], [6.471, 1.905, 20.924], [6.33, 8.223, 24.762], [2.604, 8.652, 19.193], [6.335, 9.657, 23.234], [8.087, 0.566, 22.75], [1.098, 0.769, 20.624], [8.116, 6.076, 20.731], [6.328, 4.408, 23.231], [1.212, 4.547, 19.147], [9.827, 2.975, 24.758], [2.83, 0.532, 24.699], [8.081, 7.071, 24.332], [2.828, 2.973, 24.756], [4.708, 2.276, 19.268], [0.918, 1.991, 18.883], [1.082, 8.541, 22.934], [9.826, 5.783, 24.7], [2.833, 9.657, 23.231], [5.67, 5.405, 15.316], [6.016, 0.246, 15.047], [9.79, 1.835, 20.86], [8.103, 2.145, 19.128], [8.081, 9.832, 19.173], [0.891, 8.801, 16.201], [5.664, 10.096, 17.784], [5.036, 9.556, 14.068], [9.842, 4.456, 17.464], [6.654, 7.315, 17.075], [6.453, 7.213, 20.529], [3.72, 4.481, 13.106], [3.492, 9.882, 14.05], [3.054, 0.289, 18.675], [6.538, 6.794, 15.088], [0.911, 2.622, 16.187], [1.122, 4.131, 16.996], [7.768, 3.558, 15.197], [8.023, 0.741, 20.566], [6.347, 3.642, 15.859], [10.068, 8.46, 17.161], [5.637, 9.089, 12.453], [1.066, 0.057, 16.312], [0.637, 8.171, 14.534], [1.548, 5.285, 16.013], [2.774, 3.251, 17.567], [2.087, 1.336, 17.299], [5.396, 0.743, 16.574]]}, "structure_after_r2SCAN": {"cell_angstrom": [10.5, 10.5, 30.0], "elements": "O O Si O O O O Si Si O O Si O O O Si O O Si Si Si O O Si O O O Si O O Si Si O O O O O Si Si O O O Si Si O O Si O O Si O O O O O O O O O Si O Si Si O O O O Si Si O O Si O Hf O Hf O Hf Hf O O Hf Hf O O O O Hf O O O O O O O Hf O Hf O Hf O Hf O O Hf O O Hf O O O Hf O Hf O O O O O Hf O O O Hf O O O O Hf Hf O Hf Hf Hf O O O Hf O O O O O Hf O O O O O V O V O O O O O O V O V O Ta V O O O O O O Ta V", "tags": "0111010001010011100100100000110011000100101011101110101000011010111101111122111211212222112221121111121221112222222211111211121212211212222112221111111111111111111111111111", "positions_angstrom": [[2.293, 9.936, 7.214], [7.746, 0.48, 10.082], [5.629, 7.42, 12.12], [2.938, 5.302, 10.812], [10.026, 10.475, 7.419], [9.883, 7.305, 12.196], [7.614, 9.796, 6.11], [3.198, 8.731, 6.62], [0.568, 2.601, 8.687], [4.446, 1.948, 12.463], [9.346, 1.275, 5.322], [3.822, 1.417, 11.052], [1.461, 1.271, 8.695], [9.196, 4.045, 5.454], [6.31, 3.966, 12.482], [6.848, 6.1, 9.693], [6.765, 6.852, 13.157], [6.15, 9.936, 8.266], [1.002, 10.329, 8.114], [7.632, 3.974, 11.502], [3.392, 6.002, 7.496], [3.493, 7.612, 7.773], [8.935, 4.969, 11.671], [0.441, 7.893, 5.82], [5.853, 1.203, 6.304], [0.282, 7.858, 7.461], [1.754, 5.787, 7.562], [6.083, 5.442, 6.762], [8.256, 6.857, 10.0], [4.959, 0.44, 10.421], [0.398, 6.431, 8.272], [9.341, 2.633, 6.243], [6.996, 4.527, 10.096], [3.665, 2.772, 10.18], [2.081, 8.043, 5.548], [0.166, 2.857, 7.145], [4.703, 9.292, 6.138], [2.978, 4.137, 9.702], [6.062, 10.117, 6.65], [10.09, 9.16, 5.238], [5.198, 2.995, 14.671], [6.029, 2.026, 8.765], [3.107, 5.747, 12.355], [9.2, 10.286, 6.014], [0.966, 9.519, 9.542], [1.439, 3.791, 9.316], [1.092, 10.195, 11.033], [9.614, 5.577, 7.676], [10.174, 0.506, 11.3], [4.924, 3.356, 13.111], [9.708, 2.35, 9.528], [6.267, 6.156, 8.204], [4.16, 6.942, 12.56], [4.55, 5.86, 6.295], [2.405, 0.657, 11.221], [10.116, 6.56, 5.308], [7.469, 5.895, 5.988], [5.995, 3.833, 6.765], [8.076, 2.392, 7.223], [6.244, 0.564, 9.442], [6.721, 4.507, 17.354], [9.087, 5.544, 6.099], [8.982, 1.408, 10.632], [3.85, 4.76, 8.466], [1.315, 8.994, 12.086], [1.716, 6.383, 12.872], [5.801, 6.908, 10.616], [0.783, 7.718, 12.927], [6.465, 2.39, 7.248], [8.222, 2.471, 11.601], [0.247, 6.368, 9.883], [9.473, 6.352, 10.957], [6.415, 4.783, 20.996], [9.861, 3.429, 19.337], [4.613, 0.682, 22.633], [8.105, 1.944, 24.212], [6.317, 2.145, 16.894], [9.862, 8.67, 19.327], [1.139, 6.116, 20.513], [6.351, 3.095, 24.641], [8.429, 7.234, 18.728], [6.414, 3.526, 19.353], [9.851, 4.529, 23.11], [0.906, 9.925, 19.139], [4.612, 5.931, 22.627], [9.858, 0.653, 24.586], [1.101, 0.687, 22.628], [4.607, 7.191, 24.209], [2.807, 2.089, 20.791], [9.851, 7.29, 20.865], [9.86, 8.344, 24.639], [8.108, 8.66, 22.826], [4.61, 8.658, 22.82], [2.923, 9.996, 20.932], [9.956, 4.706, 20.957], [4.606, 1.944, 24.212], [8.21, 4.752, 19.194], [4.634, 6.389, 20.512], [2.832, 7.333, 20.659], [6.518, 8.451, 18.573], [3.792, 1.119, 16.183], [1.102, 1.944, 24.211], [9.704, 10.006, 20.989], [1.102, 3.411, 22.819], [1.104, 7.194, 24.206], [1.02, 7.426, 18.996], [5.415, 8.174, 14.912], [8.262, 5.809, 17.265], [6.361, 0.653, 24.584], [4.605, 3.405, 22.817], [2.854, 5.902, 24.571], [9.858, 9.781, 23.112], [8.1, 5.937, 22.628], [2.853, 4.524, 23.107], [8.102, 3.41, 22.821], [1.096, 5.935, 22.626], [4.576, 8.004, 18.99], [2.857, 4.869, 21.026], [4.656, 4.927, 19.158], [3.096, 3.601, 19.439], [6.269, 10.104, 20.843], [2.855, 8.342, 24.637], [2.302, 8.412, 16.963], [4.556, 0.844, 20.503], [8.295, 6.401, 15.3], [6.356, 5.902, 24.585], [6.515, 2.017, 20.822], [6.355, 8.343, 24.642], [2.65, 8.726, 19.076], [6.36, 9.777, 23.115], [8.113, 0.686, 22.63], [1.143, 0.863, 20.505], [8.16, 6.168, 20.609], [6.354, 4.528, 23.111], [1.247, 4.623, 19.006], [9.852, 3.095, 24.639], [2.855, 0.652, 24.579], [8.107, 7.191, 24.213], [2.854, 3.093, 24.637], [4.752, 2.365, 19.158], [0.953, 2.056, 18.756], [1.107, 8.661, 22.815], [9.851, 5.903, 24.581], [2.858, 9.777, 23.112], [5.799, 5.395, 15.182], [6.061, 0.298, 14.836], [9.825, 1.938, 20.755], [8.141, 2.201, 19.009], [8.086, 9.886, 19.067], [0.931, 8.873, 16.111], [5.715, 10.1, 17.579], [5.109, 9.544, 13.93], [9.869, 4.466, 17.34], [6.691, 7.288, 16.952], [6.5, 7.307, 20.382], [3.702, 4.427, 13.093], [3.556, 9.829, 13.979], [3.115, 0.368, 18.569], [6.661, 6.791, 14.954], [0.991, 2.662, 16.046], [1.141, 4.168, 16.877], [7.842, 3.576, 15.068], [8.05, 0.816, 20.442], [6.433, 3.65, 15.758], [10.106, 8.574, 17.076], [5.67, 9.038, 12.317], [1.12, 0.119, 16.175], [0.65, 8.191, 14.483], [1.554, 5.33, 15.902], [2.819, 3.3, 17.443], [2.145, 1.398, 17.172], [5.461, 0.772, 16.385]]}, "run_times": ["melt and quench of 2 cells with the learned potential PET-MAD, 64 runs (172 atoms): 4,335 to 5,712 s each on 4 vCPUs (AMD EPYC).", "r²SCAN relaxation, 128 runs (172 atoms): 114 to 1,247 s each on 16 vCPUs (AMD EPYC, Intel Xeon).", "HSE06 single point, 4 runs (172 atoms): 740 to 2,369 s each on 16 vCPUs (AMD EPYC, Intel Xeon)."]}